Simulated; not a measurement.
{"formula": "Y11Ag4In9", "space_group": "Cmmm", "property": "electric field gradients and quadrupole couplings", "method": {"name": "r²SCAN", "program": "dft", "known_error": "In our tests on 74 crystals, 83 quadrupole couplings of various elements lay typically 10% from the measured ones, and within 25% four times in five, though small ones can be far off."}, "notes": ["The gradients are for atoms at rest. Vzz is the tensor's principal value of largest size. A coupling is the size of eQVzz/h, for the isotope's tabulated quadrupole moment Q (Stone, IAEA, INDC(NDS)-0833, 2021). A site's number counts its element's sites in the structure's order.", "Spin–orbit coupling is left out, which can move the gradients at and beside In. In our tests it moved some heavy elements' by next to nothing, and Bi's in Bi₂Se₃ by over half."], "caution": "Some of these results are doubtful; see the notes after them.", "values": {"sites": {"Y1": {"Vzz_1e21_V_per_m2": -3.07, "asymmetry": 0.5}, "Y2": {"Vzz_1e21_V_per_m2": -5.36, "asymmetry": 0.91}, "Y3": {"Vzz_1e21_V_per_m2": 0.81, "asymmetry": 0.51}, "Y4": {"Vzz_1e21_V_per_m2": -5.31, "asymmetry": 0.91}, "Y5": {"Vzz_1e21_V_per_m2": 2.78, "asymmetry": 0.66}, "Ag": {"Vzz_1e21_V_per_m2": 2.67, "asymmetry": 0.78}, "In1": {"Vzz_1e21_V_per_m2": 6.36, "asymmetry": 0.04, "Vzz_axis": "along c", "isotope": "115In", "quadrupole_coupling_size_MHz": 119, "highest_NQR_line_MHz": 19.8}, "In2": {"Vzz_1e21_V_per_m2": 5.24, "asymmetry": 0.6, "Vzz_axis": "along c", "isotope": "115In", "quadrupole_coupling_size_MHz": 97.7, "highest_NQR_line_MHz": 15.8}, "In3": {"Vzz_1e21_V_per_m2": -5.81, "asymmetry": 0.53, "Vzz_axis": "towards a neighbouring Ag", "isotope": "115In", "quadrupole_coupling_size_MHz": 108, "highest_NQR_line_MHz": 17.6}}}, "structure": {"cell": {"a": 14.682, "b": 22.111, "c": 3.742}, "sites": [["Y", "2a", 0, 0, 0], ["Y", "4g", 0.3, 0, 0], ["Y", "4i", 0, 0.1615, 0], ["Y", "4i", 0, 0.3672, 0], ["Y", "8p", 0.2384, 0.1734, 0], ["Ag", "8q", 0.1511, 0.4, 0.5], ["In", "2c", 0.5, 0, 0.5], ["In", "8q", 0.1061, 0.2624, 0.5], ["In", "8q", 0.1421, 0.0728, 0.5]], "relaxed_in": "r²SCAN", "starting_structure": "a calculated one from the Alexandria database"}, "ground_state": {"method": "r²SCAN", "program": "dft", "energy_above_hull_meV_per_atom": 7, "magnetic_order": "none"}, "notes_on_the_results": {"notes": ["At In1, a coarser mesh of k-points changes the gradient by 9%.", "By Löwdin's projections, In1's p orbital along the axis of Vzz holds 0.73 electrons, and the two across it 0.93 each on average; In2's p orbital along the axis of Vzz holds 0.77 electrons, and the two across it 0.86 each on average; In3's p orbital along the axis of Vzz holds 0.91 electrons, and the two across it 0.78 each on average. These counts move charge from anions to cations, so they compare only between sites with like neighbours, and to about 0.03 electron. In our tests an imbalance of under 0.2 electron followed the gradient poorly.", "At Y1, Y2, Y3, Y4, Y5 and Ag, a coarser mesh of k-points may change the gradient by up to a quarter, or by 0.04 × 10²¹ V/m² where it is small.", "Where the asymmetry is near 1, Vzz's sign and axis say little."]}, "run_times": {"this_property": ["r²SCAN single point with electric field gradients, 2 runs (24 atoms): 24 s (288 k-points) and 29 s (168 k-points) on 16 vCPUs.", "r²SCAN single point (24 atoms, 168 k-points): 59 s on 16 vCPUs (Intel Xeon).", "Together these used 30 vCPU-minutes."]}}